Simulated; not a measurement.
{"what": "Modifying a surface, as before an etch: added F, on bare Pd(111)", "coverage": "6 F atoms in the cell, which is 7.6 per nm², or 1/2 for each (1×1) cell of the unreconstructed face", "series": "The coverage changes, through 1, 3, 4, 6, 9, 12, 18 and 24 in the cell.", "method": "Plane-wave PAW DFT in our DFT code, with a smooth cutoff centred on 570 eV, a shifted 4×4 mesh, a dipole correction, and Gaussian smearing of 0.2 eV, extrapolated to zero. Slabs and gases were relaxed in r²SCAN+rVV10. RPBE and rev-vdW-DF2 are single points on the r²SCAN+rVV10 structures and lattice, and of those only rev-vdW-DF2 has dispersion. The cell keeps the untreated lattice, so a modified layer can be strained. Energies have no zero-point, thermal or spin–orbit terms, and none is a barrier. Each slab's energy had a search for lower electronic states, spin-polarised ones included. Each gas is the lowest of a few shapes, in each functional's own lowest spin, which needn't be the measured ground state.", "starting_surface": "Pd₆₀, over 78.6 Å². The slab was cut from the bulk crystal, with 5 atomic layers. The lowest 2 are held at the bulk's places.", "search": "Basin hopping with short anneals, on the learned potentials PET-MAD-XS and PET-MAD-S (1.6), which have no spin, tried 9,629 structures, with the added atoms on the surface, in its bonds and beneath it. From the lowest, 400 more were tried on another learned potential. The lowest structures at a lower coverage (repeated at other sites) and with other added elements were also tried here, first on a learned potential. The surface's own atoms could move, but none was added or lost. A structure didn't count if a molecule had come off, if two like added atoms had bonded, if one lay among the held atoms, or if it stood over 6 Å above the starting top. DFT calculated 20 of them and relaxed 16, with PET-MAD-S choosing the optimiser's steps. The lowest in this cell needn't be the real surface's form, nor one that it can reach.", "known_errors": "This kind's check against measurements passed for structures, and missed for energies and levels. In r²SCAN+rVV10, 25 bond lengths of adatoms on metals, Si and Ge were off by a mean 1.3% (0.03 Å), and the commonest site was right in all 30 layers, though for I on Ni(100) the lowest structure was a rebuilt one, and not the measured overlayer. It overbound H, O, Cl and I on metals by a mean 12% of the bond to the free atom (0.41 eV in 14 cases, against a mark of 8%), and by 28% in the four with a halogen. On those 14, rev-vdW-DF2 erred by 12% and RPBE by 5%. They take the lowest calculated coverage, which can be below the measured one. In r²SCAN+rVV10, eight changes of a work function, ionisation energy or electron affinity were off by a mean 38% (0.51 eV, against a mark of 25%), and 11 of 12 measured signs were right. The largest error was 87% (2.6 eV), for O on diamond, where the search found a rebuilt layer that the real surface needn't have. Against nine measured enthalpies of reactions among main-group gases, the bare electronic energies were off by a mean 2% (0.16 eV) in r²SCAN+rVV10, 8% in RPBE, 5% in rev-vdW-DF2 and 2% in HSE06. Against four of tungsten's fluorides, which also lack spin–orbit coupling, r²SCAN+rVV10 overbound by a mean 7% (0.9 eV). Removal energies haven't been checked against measurements, and aren't etch rates. They can jump by several eV between coverages, with how well the hole heals. Of about 1,600 whose remaining atoms another calculation also reached, a fifth were over 10% lower with the rest in its lowest known form. RPBE's removal energies can be far below the others'. In one test each on Si, TiN and HfO₂, relaxing the slabs in RPBE at its own volume raised them by 1, 5 and 19% (up to 0.65 eV), which closed under a fifth of that difference. A second search, twice as hard and from another seed, ended over 0.05 eV a cell above or below the first in 3 of 78 plain overlayers, and in 33 of 76 rebuilt layers. Those 33 differed by a median 3% of the mean reaction energy (0.04 eV), and four by over 10%. On the same structures and one k-point, VASP differed from our DFT code by a mean 0.7% in both 173 reaction energies (0.01 eV) and 100 removal energies (0.03 eV). Lower structures can still have been missed. A rebuilt layer's shift of levels depends on the structure that its search ended in, which all the methods share. In 76 such layers a second search moved it by a mean 22% (0.24 eV) in r²SCAN+rVV10, and by up to 2 eV, with a change of sign. It moved 78 plain overlayers' shifts by a mean 4%, and seven of those by 0.05 to 0.5 eV.", "doubts": ["Some of these results are doubtful; see the notes after them."], "lowest_structure_in_r²SCAN+rVV10": "Back bonds broken in the cell: 5. Added atoms that lie beneath a neighbour: 0. Atoms other than H, N, O, S and halogens that lie over 1.2 Å from the starting places that they best match: 1 Pd (up to 2.0 Å; 1 lifted by over 1.5 Å, and at most 1.9).", "reaction_energies_eV (negative is downhill)": [{"reaction": "1/2 F₂(g) → F(surface)", "mean_from_the_starting_surface": {"r²SCAN+rVV10": -2.38, "RPBE": -1.75, "rev-vdW-DF2": -2.06}, "methods_on_its_sign": "they agree", "mean_from_4_to_6_in_the_cell": {"r²SCAN+rVV10": -2.22, "RPBE": -1.76, "rev-vdW-DF2": -1.96}}, {"reaction": "F(g) → F(surface)", "mean_from_the_starting_surface": {"r²SCAN+rVV10": -3.24, "RPBE": -2.73, "rev-vdW-DF2": -3.24}, "methods_on_its_sign": "they agree"}, {"reaction": "HF(g) → F(surface) + 1/2 H₂(g)", "mean_from_the_starting_surface": {"r²SCAN+rVV10": 0.43, "RPBE": 0.95, "rev-vdW-DF2": 0.65}, "methods_on_its_sign": "they agree"}], "taking_off_an_atom": {"about": "The energy to take one atom of the surface into the gas, alone or with ligands from within 5 Å. PET-MAD-S ranked up to 12 unlike atoms that have enough within that reach, mostly with only their own and the nearest others, and DFT relaxed what the easiest of those left behind. That had no further search, so each value is an upper bound on its reaction's energy in this cell. A lone atom was taken from a modified site. Bonds and moves are net changes, since a like atom can drop into the hole. Only these products were tried.", "from_this_surface": [{"leaves_as": "Pd(g)", "its_unpaired_electrons_in_r²SCAN+rVV10": 0, "energy_eV": {"r²SCAN+rVV10": 4.92, "RPBE": 3.16, "rev-vdW-DF2": 4.36}, "methods_on_the_sign": "they agree", "bonds_cut": {"Pd–Pd": 8, "Pd–F": 1}, "atoms_tried": 6, "largest_move_of_the_rest_Å": 0.22, "doubts": ["Some of these results are doubtful; see the notes after them."], "notes_on_the_results": {"doubts": ["It's magnetic in r²SCAN+rVV10 (25.4 μB over all atoms) but hardly or not at all in RPBE, so that may be r²SCAN's known excess of magnetism.", "In r²SCAN+rVV10 the program warned of: unconfirmed state.", "In RPBE the program warned of: unconfirmed state.", "In rev-vdW-DF2 the program warned of: unconfirmed state."]}}, {"leaves_as": "PdF₂(g)", "its_unpaired_electrons_in_r²SCAN+rVV10": 2, "energy_eV": {"r²SCAN+rVV10": 3.98, "RPBE": 2.05, "rev-vdW-DF2": 3.38}, "methods_on_the_sign": "they agree", "bonds_cut": {"Pd–Pd": 8, "Pd–F": 4}, "net_bonds_gained_by_the_rest": {"Pd–Pd": 6}, "its_ligands": "It had 1 of its 2 ligands, and took 1 from other atoms.", "atoms_tried": 7, "largest_move_of_the_rest_Å": 2.01, "doubts": ["Some of these results are doubtful; see the notes after them."], "notes_on_the_results": {"doubts": ["It's magnetic in r²SCAN+rVV10 (25.8 μB over all atoms) but hardly or not at all in RPBE, so that may be r²SCAN's known excess of magnetism.", "In r²SCAN+rVV10 the program warned of: unconfirmed state.", "In RPBE the program warned of: unconfirmed state.", "In rev-vdW-DF2 the program warned of: unconfirmed state."]}}], "from_the_starting_surface": [{"leaves_as": "Pd(g)", "its_unpaired_electrons_in_r²SCAN+rVV10": 0, "energy_eV": {"r²SCAN+rVV10": 5.48, "RPBE": 3.9, "rev-vdW-DF2": 4.99}, "methods_on_the_sign": "they agree", "bonds_cut": {"Pd–Pd": 9}, "atoms_tried": 1, "largest_move_of_the_rest_Å": 0.06, "doubts": ["Some of these results are doubtful; see the notes after them."], "notes_on_the_results": {"doubts": ["It's magnetic in r²SCAN+rVV10 (23.8 μB over all atoms) but hardly or not at all in RPBE, so that may be r²SCAN's known excess of magnetism.", "In r²SCAN+rVV10 the program warned of: unconfirmed state.", "In RPBE the program warned of: unconfirmed state.", "In rev-vdW-DF2 the program warned of: unconfirmed state."]}}]}, "the_modified_layer": {"about": "All in r²SCAN+rVV10, as means over each group. For the surface's own atoms, two numbers are the values before and after the modification. Bonds are judged by distance. A back bond joins two of the starting surface's atoms, other than H and terminal groups, and counts as broken once it's 25% longer or another atom has gone into it. ICOHP (more negative for a stronger covalent bond, and not a bond energy) and the bond order ICOBI come from our DFT code's own, still provisional projection, and compare only between bonds of the same elements. Bader's charges are left out where their basins are in doubt. Löwdin's depend on the projection, and show only trends.", "added_atoms": [{"atoms": "4 F, bonded to 3 Pd", "height_over_those_Å": 1.25, "Bader_charge_e": -0.62, "Löwdin_charge_e": -0.54, "F–Pd": {"length_Å": 2.202, "range_Å": [1.98, 2.32], "ICOHP_eV": -1.35, "ICOBI": 0.17}}, {"atoms": "2 F, bonded to 2 Pd", "height_over_those_Å": 1.17, "Bader_charge_e": -0.58, "Löwdin_charge_e": -0.51, "F–Pd": {"length_Å": 2.051, "range_Å": [1.96, 2.14], "ICOHP_eV": -2.12, "ICOBI": 0.29}}], "lowest_and_highest_added_atom_over_the_starting_top_Å": [1.48, 2.09], "mean_distance_to_the_nearest_like_added_atom_Å": {"F": 2.82}, "the_surface's_atoms": [{"atoms": "8 Pd, bonded to 1 F of the added atoms", "rise_Å": -0.03, "Bader_charge_e": [-0.04, 0.21], "change_of_Löwdin_charge_e": 0.22, "size_of_the_Hirshfeld_moment_μB": [0.35, 0.53], "back_bonds_an_atom": {"before": 9.0, "kept": 9.0}, "kept_back_bonds": {"to": "Pd", "length_Å": [2.754, 2.766], "ICOHP_eV": [-0.91, -0.84], "ICOBI": [0.171, 0.157]}}, {"atoms": "2 Pd, bonded to 2 F of the added atoms", "rise_Å": -0.03, "Bader_charge_e": [-0.04, 0.3], "change_of_Löwdin_charge_e": 0.3, "size_of_the_Hirshfeld_moment_μB": [0.35, 0.6], "back_bonds_an_atom": {"before": 9.0, "kept": 8.0, "broken": 1.0}, "kept_back_bonds": {"to": "Pd", "length_Å": [2.754, 2.746], "ICOHP_eV": [-0.91, -0.86], "ICOBI": [0.17, 0.167]}}, {"atoms": "1 lifted Pd, bonded to 4 F of the added atoms", "rise_Å": 1.86, "Bader_charge_e": [-0.04, 1.14], "change_of_Löwdin_charge_e": 0.97, "size_of_the_Hirshfeld_moment_μB": [0.35, 0.03], "back_bonds_an_atom": {"before": 9.0, "kept": 4.0, "broken": 5.0}, "kept_back_bonds": {"to": "Pd", "length_Å": [2.751, 3.16], "ICOHP_eV": [-0.96, -0.2], "ICOBI": [0.18, 0.042]}}], "broken_back_bonds_in_the_cell": 5, "the_cell's_net_and_summed_absolute_moments_μB": {"before": [24.22, 24.2], "after": [26.0, 26.0]}}, "levels_eV": {"work_function_before_and_after": {"r²SCAN+rVV10": [5.26, 6.64], "RPBE": [5.03, 6.3], "rev-vdW-DF2": [5.5, 6.71]}, "its_change": {"r²SCAN+rVV10": 1.38, "RPBE": 1.27, "rev-vdW-DF2": 1.21}}, "other_structures": {"others_that_r²SCAN+rVV10_relaxed_to_within_0.01_to_0.2_eV_a_cell": 7, "some_with_other_sites_or_bonds (which needn't be the next lowest)": [{"r²SCAN+rVV10_energy_above_this_one_eV_a_cell": 0.05, "added_atoms": "3 F bonded to 2 Pd; 3 F bonded to 3 Pd. Broken bonds of the surface's own: 3."}, {"r²SCAN+rVV10_energy_above_this_one_eV_a_cell": 0.32, "added_atoms": "3 F bonded to 2 Pd; 3 F bonded to 3 Pd, in an fcc hollow. Broken bonds of the surface's own: 0."}]}, "structure": {"about": "Relaxed in r²SCAN+rVV10, in Cartesian Å, and without its 36 deepest atoms.", "cell": [[9.529, 0.0, 0.0], [-4.765, 8.253, 0.0], [0.0, 0.0, 28.0]], "added": ["F 3.79 6.54 13.07", "F 1.38 7.92 13.07", "F 2.45 4.17 12.56", "F 0.01 5.58 12.56", "F 7.03 4.10 12.46", "F 2.42 1.26 12.46"], "others": ["Pd 1.90 6.05 12.84", "Pd 6.32 2.70 10.96", "Pd -3.21 8.20 10.96", "Pd 1.59 8.24 10.96", "Pd 3.96 6.87 10.96", "Pd 6.34 5.52 10.95", "Pd 3.99 1.37 10.95", "Pd 8.72 1.35 10.95", "Pd -0.76 4.09 10.94", "Pd 1.54 2.77 10.94", "Pd 3.97 4.14 10.91", "Pd -0.78 6.88 10.91", "Pd 0.81 4.15 8.80", "Pd -3.97 6.88 8.78", "Pd 5.56 1.38 8.78", "Pd 3.14 5.51 8.75", "Pd 0.82 6.85 8.75", "Pd 7.94 0.00 8.74", "Pd -1.59 2.77 8.73", "Pd 0.81 1.39 8.73", "Pd 5.53 4.13 8.72", "Pd -1.57 8.23 8.72", "Pd -1.59 5.49 8.69", "Pd 3.17 2.74 8.69"]}, "notes_on_the_results": {"doubts": ["It's magnetic in r²SCAN+rVV10 (26.0 μB over all atoms) but hardly or not at all in RPBE, so that may be r²SCAN's known excess of magnetism.", "In r²SCAN+rVV10 the program warned of: unconfirmed state.", "In RPBE the program warned of: unconfirmed state.", "In rev-vdW-DF2 the program warned of: unconfirmed state.", "Of the starting surface: It's magnetic in r²SCAN+rVV10 (24.2 μB over all atoms) but hardly or not at all in RPBE, so that may be r²SCAN's known excess of magnetism."]}, "run_times": ["r²SCAN+rVV10 relaxation of the starting surface in our DFT code, with other functionals' single points (60 atoms): 1,795 s on 16 vCPUs (AMD EPYC).", "r²SCAN+rVV10 relaxations of a gas in our DFT code, with other functionals' single points, 6 runs (1 to 3 atoms): 29 to 1,939 s each on 8 vCPUs (AMD EPYC, Intel Xeon).", "relaxations with the treatment undone, on the learned potential PET-MAD-S (1.6): 23 s on 32 vCPUs (AMD EPYC 9755).", "r²SCAN+rVV10 relaxations of the surfaces that products leave behind, in our DFT code, with other functionals' single points, 2 runs (59 to 65 atoms): 1,076 to 5,698 s each on 32 vCPUs (AMD EPYC, AMD EPYC 9755).", "basin hopping on the learned potentials PET-MAD-XS and PET-MAD-S (1.6), 2 runs (66 atoms): 732 to 959 s each on 16 vCPUs (AMD EPYC).", "random changes to structures, with no calculation, 2 runs: 6 to 7 s each on 4 vCPUs (AMD EPYC).", "relaxations with a learned potential, and not DFT, 6 runs (66 atoms): 1 to 24 s each on one shared H100.", "r²SCAN+rVV10 relaxations of a coverage's candidates in our DFT code, with other functionals' single points (66 atoms): 11,205 s on 32 vCPUs (Intel Xeon)."]}